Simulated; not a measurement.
{"formula": "Nb2PdTe6", "space_group": "C2/m", "property": "optical response and colour of a metal", "method": {"name": "r²SCAN+rVV10", "program": "dft", "known_error": "In our tests on 21 metals, its reflectance near 633 nm missed the measured one by 4 percentage points in the median, but by 19 to 28 in copper, TiN and AuAl₂, and in an earlier test by 38 in VN."}, "notes": ["The spectrum is that of independent particles, without local fields or spin–orbit coupling. The free electrons' damping isn't calculated, but taken as 0.1 eV. The transitions between bands are smeared by 0.1 eV, and their lifetimes, which would smooth peaks and dips, are left out.", "A reflectance is a flat surface's at normal incidence, and the colour is that of its mirror reflection in daylight. They and ε are means over polarisations. The film is free-standing and has that mean ε, and the sunlight is AM1.5G. The sphere is far smaller than the wavelength, and a value for a range is a mean over photon energy. The dip is the lowest clear local minimum from 390 to 750 nm, and its place is only rough.", "Local fields would change ε most for light polarised perpendicular to its layers.", "The lowest plasmon is taken as the first energy at which ε₁ rises through zero with an ε₂ under 2, or under 5 if that zero is sharp. The strongest peak of energy loss can lie far higher. Over 8 eV ε₁ often grazes zero, so the plasmon can be many eV wide, and another zero could have counted. Its energy hasn't been tested against measurement."], "structure": {"cell": {"a": 13.754, "b": 3.573, "c": 11.262, "beta": 117.33}, "sites": [["Pd", "2a", 0, 0, 0], ["Nb", "4i", 0.3281, 0, 0.7161], ["Te", "4i", -0.0011, 0, 0.2337], ["Te", "4i", 0.2147, 0, 0.1217], ["Te", "4i", 0.3373, 0, 0.4595]], "relaxed_in": "r²SCAN+rVV10", "starting_structure": "a calculated one, made by putting other elements into a structure from the Materials Project or the Crystallography Open Database and relaxing it with the learned potential PET-OMat"}, "values": {"unscreened_plasma_energy_of_free_electrons_eV": 1.94, "least_unscreened_plasma_energy_over_polarisations_eV": 0.7, "polarisation_of_plasmon_and_onset": "in the direction in which the crystal conducts best", "lowest_plasmon_eV": 17.89, "interband_onset_eV": null, "reflectance_percent": {"450 nm": 41, "550 nm": 41, "633 nm": 44, "650 nm": 44}, "permittivity_at_633_nm": {"ε1": 10, "ε2": 14}, "dip_in_reflectance": {"wavelength_nm": 500, "reflectance_percent": 40}, "interband_ε2": {"0.5 eV": 8.9, "0.75 eV": 7.7, "1 eV": 15, "1.25 eV": 18, "1.5 eV": 15, "2 eV": 14, "3 eV": 13, "5 eV": 8.1}, "colour_CIELAB": {"L*": 71, "a*": 3, "b*": 1, "C*": 3}, "sunlight_absorbed_by_an_opaque_piece_percent": 56, "daylight_through_a_10_nm_film_percent": 31, "width_of_hyperbolic_range_eV": 0.05, "absorption_of_a_small_sphere_in_water_um2_per_um3": {"400 to 700 nm": 12, "700 to 1350 nm": 3.7}, "mean_interband_ε2_from_800_to_2500_nm": 13}, "ground_state": {"method": "r²SCAN+rVV10", "program": "dft", "energy_above_hull_meV_per_atom": 9, "magnetic_order": "none"}, "notes_on_the_results": {"notes": ["The free electrons' plasma energy is 1.94 eV (2.9 along b, 1.6 at 44° from c and 0.7 at 16° from a). The plasmon is given for light polarised in the direction in which the crystal conducts best. That polarisation's ε₁ first rises through zero at 0.55 eV, but with an ε₂ of 20 that is too damped to count as a plasmon. The lowest zero that is sharp, or has little loss, is the plasmon at 17.89 eV.", "Up to 8 eV, the mean ε₂ of the transitions between bands has a local peak of 19 at 1.3 eV. For light polarised in the direction in which the crystal conducts best, the ε₂ of the transitions between bands is already over 1 at 0.3 eV, the lowest energy that is looked at, so no onset is given. A clear window, in which it stays under 1 just above the plasmon, is looked for only where the plasmon lies under 5 eV.", "At 633 nm, depending on the polarisation, the reflectance runs from 41 to 47%, a contrast of 6 points.", "The absorption of a small sphere of it in water has no strong, clear peak between 0.5 and 5 eV, but rises to 60 μm² per μm³ by 5 eV. The sphere's plasmon needs ε₁ near −3.5 and a small ε₂.", "From 0.3 eV, the lowest energy that is looked at, to 0.35 eV the crystal is hyperbolic: ε₁ is negative for one polarisation and positive for another, and in both larger in size than ε₂. The loss matters least at 0.32 eV, where ε is −44 + 39i along b and 11 + 9.8i at 19° from a. Its upper end is set by the negative ε₁, and just beyond it ε is −30 + 31i along b."]}, "run_times": {"this_property": ["r²SCAN+rVV10 single point with independent-particle optics (9 atoms, 288 k-points, 154 bands, k·p interpolation between the k-points): 62 s on 16 vCPUs (AMD EPYC)."]}}